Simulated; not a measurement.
{"formula": "Y2Pd5Ag", "space_group": "I4/mmm", "property": "Bader charges", "method": {"name": "r²SCAN, with Bader's analysis of the density", "program": "our DFT code", "known_error": "In our tests on over 100 crystals, our DFT code's and VASP's mean charges of an element differed by 0.01 e in the median, and by about 0.3 e at most, in perchlorates, where our DFT code's match a calculation with all the electrons."}, "notes": ["Sites are numbered by element in the order of the structure's list, and are given only where an element's atoms differ by 0.05 e or more.", "A Bader charge is not an oxidation state: in a salt it's usually smaller, and in an alloy it also counts how the atoms share the space.", "Our own script averages the atoms' charges, and gives any maximum of the density on a bond between two like atoms of a non-metal or metalloid to those atoms.", "Electrons between the atoms, as in an electride, count as an atom's unless the density has a maximum there."], "structure": {"cell": {"a": 5.912, "c": 7.987}, "sites": [["Y", "4c", 0, 0.5, 0], ["Pd", "2a", 0, 0, 0], ["Pd", "8f", 0.25, 0.25, 0.25], ["Ag", "2b", 0, 0, 0.5]], "relaxed_in": "r²SCAN", "starting_structure": "a calculated one from the Alexandria database"}, "values": {"mean_charges_e": {"Y": 1.73, "Pd": -0.63, "Ag": -0.31}, "charges_of_unlike_sites_e": {"Pd1": -0.57, "Pd2": -0.64}, "mean_basin_volumes_Å3": {"Y": 13.4, "Pd": 19.0, "Ag": 18.0}}, "ground_state": {"method": "r²SCAN", "program": "our DFT code", "energy_above_hull_meV_per_atom": 11, "magnetic_order": "none"}, "notes_on_the_results": {"notes": ["The remaining notes are on the crystal's structure and ground state.", "The crystal lies 11 meV per atom above another structure of this formula, one built by analogy with a form of Y₂Pd₅Au, in space group Pbam."]}, "run_times": {"this_property": ["Our DFT code, r²SCAN single point with Bader charges (8 atoms, 9×9×9 k-mesh): 21 s on 4 vCPUs (AMD EPYC)."]}}